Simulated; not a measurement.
{"formula": "Sr2La3Si7", "space_group": "P-62m", "property": "Bader charges", "method": {"name": "r²SCAN, with Bader's analysis of the density", "program": "our DFT code", "known_error": "In our tests on over 100 crystals, our DFT code's and VASP's mean charges of an element differed by 0.01 e in the median, and by about 0.3 e at most, in perchlorates, where our DFT code's match a calculation with all the electrons."}, "notes": ["Sites are numbered by element in the order of the structure's list, and are given only where an element's atoms differ by 0.05 e or more.", "A Bader charge is not an oxidation state: in a salt it's usually smaller, and in an alloy it also counts how the atoms share the space.", "Our own script averages the atoms' charges, and gives any maximum of the density on a bond between two like atoms of a non-metal or metalloid to those atoms.", "Electrons between the atoms, as in an electride, count as an atom's unless the density has a maximum there."], "values": {"mean_charges_e": {"Sr": 1.34, "La": 1.32, "Si": -0.95}, "charges_of_unlike_sites_e": {"Si1": -0.8, "Si2": -0.88, "Si3": -1.07}, "mean_basin_volumes_Å3": {"Sr": 21.0, "La": 24.4, "Si": 26.3}}, "structure": {"cell": {"a": 9.163, "c": 4.119}, "sites": [["Sr", "2c", "1/3", "2/3", 0], ["La", "3g", 0.2547, 0, 0.5], ["Si", "1a", 0, 0, 0], ["Si", "3f", 0.7334, 0, 0], ["Si", "3g", 0.5909, 0, 0.5]], "relaxed_in": "r²SCAN", "starting_structure": "a calculated one, made by putting other elements into a structure from the Materials Project or the Crystallography Open Database and relaxing it with the learned potential PET-OMat"}, "ground_state": {"method": "r²SCAN", "program": "our DFT code", "energy_above_hull_meV_per_atom": 28, "magnetic_order": "none"}, "run_times": {"this_property": ["Our DFT code, r²SCAN single point with Bader charges (12 atoms, 432 k-points): 48 s on 4 vCPUs (AMD EPYC)."]}}